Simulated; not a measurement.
{"formula": "SrCuScS3", "space_group": "P2_1/m", "property": "effective masses", "method": {"name": "r²SCAN without spin–orbit coupling or phonons, as the bare bands' conductivity masses, averaged over each edge's carriers at 300 K", "program": "The DFT code and BoltzTraP2 26.3.1"}, "notes": ["A carrier's mass is the harmonic mean over directions.", "The distance to the next band is the least at one k-point, among the states within 0.1 eV of the edge.", "Coordinates of k are in the reciprocal axes of the conventional cell.", "The remaining notes are on the crystal's structure and ground state.", "r²SCAN puts Cu's and Ag's filled d levels too high, so such a compound's gap is typically 0.6 to 1.1 eV too narrow, and can close."], "caution": "Some of these results are doubtful; see the notes after them.", "structure": {"cell": {"a": 7.958, "b": 3.818, "c": 8.545, "beta": 105.77}, "sites": [["Sr", "2e", 0.2007, 0.25, 0.2438], ["Cu", "2e", 0.0856, 0.25, 0.5907], ["Sc", "2e", 0.6751, 0.25, 0.1612], ["S", "2e", 0.1097, 0.25, 0.8647], ["S", "2e", 0.5509, 0.25, 0.8436], ["S", "2e", 0.7725, 0.25, 0.4728]], "relaxed_in": "r²SCAN", "starting_structure": "a calculated one from the Open Quantum Materials Database"}, "values": {"electron_mass_mₑ": 0.64, "electron_masses_by_direction_mₑ": {"along b": 0.37, "at 2° from a": 0.53, "at 2° from the normal to the ab plane": 12}, "electron_density_of_states_mass_mₑ": 1.1, "effective_density_of_conduction_states_at_300_K_per_cm3": 2.8e+19, "conduction_bottom_at": "zone-boundary point k = (0, 0, 0.5)", "distance_to_the_next_conduction_band_eV": 0.45, "hole_mass_mₑ": 1.3, "hole_masses_by_direction_mₑ": {"along b": 0.47, "at 9° from [101]": 4.5, "at 5° from [10−1]": 30}, "hole_density_of_states_mass_mₑ": 2.8, "effective_density_of_valence_states_at_300_K_per_cm3": 1.2e+20, "valence_top_at": "Γ", "distance_to_the_next_valence_band_eV": 0.26}, "ground_state": {"method": "r²SCAN", "program": "dft", "energy_above_hull_meV_per_atom": 16, "magnetic_order": "none"}, "notes_on_the_results": {"notes": ["The gap of these bands, 0.71 eV, is well under HSE06's with spin–orbit coupling, 1.47, so their edges may be other states than the real ones, or have other shapes.", "The remaining notes are on the crystal's structure and ground state.", "The crystal lies 16 meV per atom above another structure of this formula, one from Alexandria in space group Cmcm."], "on_the_method": {"known_error": "These bands' gap is far from HSE06's, which our tests don't cover, and a light band's mass can then be off by a factor of two or more."}}, "run_times": {"this_property": ["r²SCAN single point with band energies, 6 runs (12 atoms, 80 k-points): from 8 s (bands at 64 k-points) to 18 s (bands at 320 k-points) on 16 vCPUs (AMD EPYC), summing to 77 s.", "BoltzTraP2, band interpolation and Boltzmann transport (12 atoms, 3 bands, 665 irreducible k-points): 27 s on 4 vCPUs (AMD EPYC).", "Together these used 22 vCPU-minutes."]}}